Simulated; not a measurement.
{"formula": "PtRu2O6", "space_group": "P-3m1", "property": "refractive index and optical absorption", "method": {"name": "r²SCAN by independent particles, moved to HSE06's gap, without excitons, local fields, phonons or spin–orbit coupling", "program": "dft", "known_error": "We have no test on magnets, and in our tests on 54 other crystals with direct gaps over 1.2 eV, it missed the refractive index measured below the gap by 3% on average."}, "notes": ["Spin–orbit coupling, which is left out, may change the gap and this spectrum.", "The onsets share the error of HSE06's gap. In our one test on a magnet of a 4d or 5d metal HSE06's gap was about 2 eV wider than the measured one, and in 44 magnetic insulators of 3d metals it missed by 0.7 eV on average.", "The remaining notes are on the crystal's structure and ground state.", "The magnetic orders were compared without spin–orbit coupling, which is strong on Ru, and can change which is lowest.", "r²SCAN can choose the wrong magnetic order, or give one to a crystal that really has none."], "caution": "Some of these results are doubtful; see the notes after them.", "values": {"refractive_index_at_long_wavelengths": 3.55, "electronic_permittivity": 12.6, "refractive_index_at_589_nm": 4.21, "refractive_index_at_589_nm_by_polarisation": {"across c": 4.5, "along c": 3.73}, "birefringence_at_long_wavelengths": 0.127, "birefringence_at_589_nm": 0.762, "abbe_number": null, "onset_of_direct_absorption_at_1_per_μm_eV": 1.41, "onset_above_band_gap_eV": 0.0, "onset_of_direct_absorption_at_10_per_μm_eV": 1.58, "direct_absorption_at_589_nm_per_μm": 28, "efficiency_of_an_ideal_solar_cell_0.5_μm_thick_by_direct_absorption_percent": 33.1}, "structure": {"cell": {"a": 8.672, "c": 4.571}, "sites": [["Pt", "1a", 0, 0, 0], ["Pt", "2d", "1/3", "2/3", 0.4764], ["Ru", "6g", 0.3562, 0, 0], ["O", "6i", 0.1187, 0.8813, 0.7949], ["O", "6i", 0.2228, 0.7772, 0.234], ["O", "6i", 0.445, 0.555, 0.727]], "relaxed_in": "r²SCAN", "starting_structure": "a calculated one from the Alexandria database"}, "ground_state": {"method": "r²SCAN", "program": "dft", "energy_above_hull_meV_per_atom": 95, "magnetic_order": "antiferromagnetic"}, "notes_on_the_results": {"notes": ["Every transition is moved up by 1.25 eV, which makes the least direct gap 1.41 eV, as in HSE06. That is also its band gap.", "The transition across r²SCAN's least direct gap is weak: its Kane energy 2|p|²/m is 0.04 eV, as a mean over polarisations (0.00 across c and 0.11 along c). The first transition at that point whose mean Kane energy is 1 eV or more lies 2.38 eV higher.", "Some polarisation reaches 1 per μm at 1.41 eV, and at 1.50 eV all of them do, a spread of 0.08 eV. By axis, it is first reached at 1.50 eV across c and 1.41 eV along c.", "Up to 8 eV, the mean ε₂, smoothed by 0.1 eV, has peaks of 14 at 2.3 eV, 8.8 at 3.9 eV, 8.3 at 5.0 eV and 8.3 at 7.0 eV.", "Light of 589 nm lies above the direct gap, so the index there is the real part of a complex one, which we haven't tested and which can change fast with the wavelength. The mean index doesn't rise from 656 nm to 486, where it is 3.98 and 3.46, so it has no Abbe number.", "Sunlight (AM1.5G) offers 32.4 mA/cm² above the band gap of 1.41 eV, of which a film 500 nm thick on a mirror, with no reflection at its front, absorbs 32.2. With only the radiative loss of a perfect absorber with that gap, a film's efficiency would be 33.1%. That is as uncertain as the absorption near the edge.", "The shift exceeds the gap that it corrects, so the strength of the absorption near the edge is uncertain. Where that absorption is strong, the index is uncertain too, even at long wavelengths. In a magnet one shift for all transitions is crude, and those within an ion's own shell, which colour many such crystals, are missing. If p, d or f levels of Pt form a band edge, spin–orbit coupling mixes them, which can brighten a weak or forbidden transition, though not one that parity forbids, and can shrink the spread between polarisations.", "HSE06 can hold up moments and open a false gap in a compound of a 4d or 5d metal that is really a metal, as many ruthenates and molybdates are.", "The remaining notes are on the crystal's structure and ground state.", "The ground state's band edges weren't searched for again with spin–orbit coupling, so its gap with that may be too wide.", "Without a U, the gap in r²SCAN of a compound with moments on an open d shell can be several times too narrow."]}, "run_times": {"this_property": ["HSE06 single point with band energies (54 atoms, 9 k-points, bands at 4 k-points, spin-polarised): 2.2 min on 32 vCPUs (Intel Xeon).", "r²SCAN single point with independent-particle optics (54 atoms, 180 k-points, 487 bands, k·p interpolation between the k-points, spin-polarised): 5.6 min on 16 vCPUs (AMD EPYC).", "r²SCAN single point with independent-particle optics (54 atoms, 180 k-points, 1 k-point for the optics, 150 empty bands, spin-polarised): 1.8 min on 16 vCPUs (AMD EPYC).", "Together these used 3.1 vCPU-hours."]}}